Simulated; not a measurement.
{"formula": "NaVTeO5", "space_group": "P2_1/c", "property": "electric field gradients and quadrupole couplings", "method": {"name": "r²SCAN", "program": "dft", "known_error": "In our tests on 74 crystals, 83 quadrupole couplings of various elements lay typically 10% from the measured ones, and within 25% four times in five, though small ones can be far off."}, "notes": ["The gradients are for atoms at rest. Vzz is the tensor's principal value of largest size. A coupling is the size of eQVzz/h, for the isotope's tabulated quadrupole moment Q (Stone, IAEA, INDC(NDS)-0833, 2021). A site's number counts its element's sites in the structure's order.", "Spin–orbit coupling is left out, which can move the gradients at and beside Te. In our tests it moved some heavy elements' by next to nothing, and Bi's in Bi₂Se₃ by over half.", "The remaining notes are on the crystal's structure and ground state.", "In a chromate or an alkali metal's vanadate, the gap in r²SCAN can be too wide, as four were by 15 to 23% in our tests."], "caution": "Some of these results are doubtful; see the notes after them.", "values": {"sites": {"Na": {"Vzz_1e21_V_per_m2": -0.35, "asymmetry": 0.98, "isotope": "23Na", "quadrupole_coupling_size_MHz": 0.874, "highest_NQR_line_MHz": 0.503}, "V": {"Vzz_1e21_V_per_m2": 2.65, "asymmetry": 0.84, "isotope": "51V", "quadrupole_coupling_size_MHz": 3.33, "highest_NQR_line_MHz": 0.66}, "Te": {"Vzz_1e21_V_per_m2": -47.7, "asymmetry": 0.26}, "O1": {"Vzz_1e21_V_per_m2": 10.6, "asymmetry": 0.58, "isotope": "17O", "quadrupole_coupling_size_MHz": 6.58, "highest_NQR_line_MHz": 1.86}, "O2": {"Vzz_1e21_V_per_m2": -1.98, "asymmetry": 0.31, "isotope": "17O", "quadrupole_coupling_size_MHz": 1.23, "highest_NQR_line_MHz": 0.362}, "O3": {"Vzz_1e21_V_per_m2": 9.46, "asymmetry": 0.38, "isotope": "17O", "quadrupole_coupling_size_MHz": 5.86, "highest_NQR_line_MHz": 1.71}, "O4": {"Vzz_1e21_V_per_m2": 6.27, "asymmetry": 0.1, "isotope": "17O", "quadrupole_coupling_size_MHz": 3.88, "highest_NQR_line_MHz": 1.16}, "O5": {"Vzz_1e21_V_per_m2": -2.51, "asymmetry": 0.87, "isotope": "17O", "quadrupole_coupling_size_MHz": 1.55, "highest_NQR_line_MHz": 0.419}}}, "structure": {"cell": {"a": 5.823, "b": 11.458, "c": 6.817, "beta": 103.19}, "sites": [["Na", "4e", 0.1758, 0.2143, 0.1804], ["V", "4e", 0.3289, 0.6228, 0.5878], ["Te", "4e", 0.2409, 0.5617, 0.0956], ["O", "4e", 0.124, 0.0913, 0.5198], ["O", "4e", 0.1405, 0.71, 0.6661], ["O", "4e", 0.1653, 0.5561, 0.3561], ["O", "4e", 0.4362, 0.5154, 0.7735], ["O", "4e", 0.4527, 0.2004, 0.9579]], "relaxed_in": "r²SCAN", "starting_structure": "a measured one from the Crystallography Open Database"}, "ground_state": {"method": "r²SCAN", "program": "dft", "energy_above_hull_meV_per_atom": 0, "magnetic_order": "none"}, "notes_on_the_results": {"notes": ["Where the asymmetry is near 1, Vzz's sign and axis say little."]}, "run_times": {"this_property": ["r²SCAN single point with electric field gradients (32 atoms, 108 k-points): 16 s on 16 vCPUs (AMD EPYC)."]}}